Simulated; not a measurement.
{"formula": "SrLaIn4", "space_group": "F-43m", "property": "electric field gradients and quadrupole couplings", "method": {"name": "r²SCAN", "program": "dft", "known_error": "In our tests on 74 crystals, 83 quadrupole couplings of various elements lay typically 10% from the measured ones, and within 25% four times in five, though small ones can be far off."}, "notes": ["The gradients are for atoms at rest. Vzz is the tensor's principal value of largest size. A coupling is the size of eQVzz/h, for the isotope's tabulated quadrupole moment Q (Stone, IAEA, INDC(NDS)-0833, 2021).", "Spin–orbit coupling is left out, which can move the gradients at and beside In. In our tests it moved some heavy elements' by next to nothing, and Bi's in Bi₂Se₃ by over half."], "values": {"sites": {"Sr": {"Vzz_1e21_V_per_m2": 0.0}, "La": {"Vzz_1e21_V_per_m2": 0.0}, "In": {"Vzz_1e21_V_per_m2": 7.84, "asymmetry": 0.0, "Vzz_axis": "along ⟨111⟩", "isotope": "115In", "quadrupole_coupling_size_MHz": 146, "highest_NQR_line_MHz": 24.4}}}, "structure": {"cell": {"a": 8.756}, "sites": [["Sr", "4a", 0, 0, 0], ["La", "4c", 0.25, 0.25, 0.25], ["In", "16e", 0.6248, 0.6248, 0.6248]], "relaxed_in": "r²SCAN", "starting_structure": "a calculated one from the Alexandria database"}, "ground_state": {"method": "r²SCAN", "program": "dft", "energy_above_hull_meV_per_atom": 91, "magnetic_order": "none"}, "notes_on_the_results": {"notes": ["Among the atoms of In, Vzz lies along 4 different directions.", "By Löwdin's projections, In's p orbital along the axis of Vzz holds 0.59 electrons, and the two across it 0.77 each on average. These counts move charge from anions to cations, so they compare only between sites with like neighbours, and to about 0.03 electron. In our tests an imbalance of under 0.2 electron followed the gradient poorly."]}, "run_times": {"this_property": ["r²SCAN single point with electric field gradients, 2 runs (6 atoms): 15 s (11×11×11 k-mesh) and 20 s (13×13×13 k-mesh) on 4 vCPUs (Intel Xeon).", "r²SCAN single point (6 atoms, 8×8×8 k-mesh): 18 s on 4 vCPUs (Intel Xeon).", "Together these used 3.5 vCPU-minutes."]}}